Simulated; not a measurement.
{"step": "Cu(hfac)2* → Cu(CF3C(O)CC(CF3)O)(hfac)* + H*", "covered_by": "C2H5*, 7 in the cell, or 3.8 a nm²", "abbreviations": {"hfac": "hexafluoroacetylacetonate, C5HO2F6"}, "face": "θ-CuAl₂(001)", "about": "Part of a network of reactions for the thermal atomic layer deposition of CuAl2 on itself. The slab was cut from the crystal at rev-vdW-DF2's lattice (a = 6.044, c = 4.870 Å), and is 7.1 Å thick, with its lowest 55% of atoms held and Al outermost. In rev-vdW-DF2 it had the lowest surface energy of 29 endings of 9 low-index faces that aren't polar, each in its smallest cell, at chemical potentials midway between those of the film's equilibria with its two neighbouring solids. In rev-vdW-DF2's tests of this slab with Cl, CO and an adatom, a finer k-mesh than the energies' moved an energy of adsorption by up to 0.07 eV (5.8%), a wider cell (where the site was the same) by 0.02 eV (1.8%), and more held layers by 0.10 eV (8.0%), where the percentages are of those energies' mean size. The film is taken to be this form of the crystal, though it may grow in another, or be amorphous.", "method": "Plane-wave PAW DFT in our DFT code. rev-vdW-DF2 made the structures and vibrations, from starts that learned potentials proposed, and r²SCAN+rVV10, optB88-vdW and RPBE are single points on those structures. optB88-vdW is close kin to rev-vdW-DF2, so their agreement shows little. RPBE has no dispersion, so it binds large fragments too weakly, to the slab and to each other. A star marks what is adsorbed. Energies are electronic, with no zero-point energy unless they say so. PET-MAD ran with D3 dispersion. The slab is Al80Cu30, with its lowest 60 atoms held, in a cell of 1.83 nm² by 25 Å, with a dipole correction. Its k-mesh is 2×2 shifted for structures and 3×3 for energies, which are extrapolated from a Gaussian smearing of 0.2 eV. Each energy had a search for lower electronic states. rev-vdW-DF2's also tested for a magnet, and the other methods have spin only where it found one. In a bond or a structure the slab's atoms are marked (s) and the layer's (l), and z is from the slab's highest atom under the layer alone. Atoms count as bonded within 1.22 times the sum of their covalent radii plus 0.1 Å, and hollows of different stacking aren't told apart. Wavenumbers are with the slab held still, so by the reduced mass the stretch of a bond to one of its atoms is too low, by up to about half where that atom is much the lighter. The layer is held still too, so the stretch of a heavy atom's bond to one of its light atoms can be several times too low. The layer's copies are spectators, and whatever the equation names is added to them. Every structure has that same count, which stay whole on the slab but are arranged anew, and its energy is taken against the layer alone, as its own search arranged it, which needn't be the lowest way. What is added can squeeze the spectators into the rest of a small cell, which can cost more than on a wide face at this coverage. Only a metal atom that is added, bare or in a complex, may bond to spectators, and not if one of its ligands is their like. Any other bond to one counts as another species, and so as another step. Whether such a layer would form, or last at a process's temperature, isn't tested here. Each reactant and product is at its lowest found, in a cell of its own with the whole layer. But Cu(hfac)2* was sought by landing the free molecule, so a lower form may lie behind a barrier. A path may pass through such a form, and the values still count from the given one.", "the_layer_alone_in_rev-vdW-DF2": {"copies_by_their_bonds": {"C to 1 Al": 7}}, "search": "The learned potential PET-MAD began 18 scans and 40 guesses with the bonds half made, tried tops in 112 further arrangements of the spectators, and refined the lowest. DFT tried 2 of its lowest paths, and a lower one may exist. Moves between sites, of the spectators too, are taken to be faster than the step.", "known_errors": ["Against 15 barriers of small molecules on Ru, Rh, Ir and NiAl, derived from measurements (three are those of functionals that match molecular beams, one of them RPBE), the mean absolute error was 0.41 eV (46% of the mean size) in rev-vdW-DF2, 0.50 (55%) in r²SCAN+rVV10, 0.35 (39%) in optB88-vdW and 0.16 (18%) in RPBE. On average rev-vdW-DF2 put the 7 from the gas 0.56 eV (77%) too low, the 5 splittings on the surface 0.29 eV (31%) too low and the 3 recombinations 0.28 eV (22%) too high. In rev-vdW-DF2, 29 differences between them of over 0.2 eV (0.87 on average) were 58% off, and 86% had the right sign. So rev-vdW-DF2 missed our pass mark (0.2 eV and 25%, with differences under 50% off and 85% right in sign). RPBE met it. Trends between faces are barely tested. No measured case had a halogen, a precursor or a large ligand, or was on Mo or a silicide.", "In all 26 whole reactions that were checked against tabulated enthalpies (of metal halides, carbonyls and RuO₄), all four methods put the way from the gaseous precursor to the film too far uphill, by a mean 1.6 to 1.9 eV a molecule (47% to 57% of the mean size). Their spread doesn't show this error, and how it's shared among the steps is unknown.", "That check is of clean faces. Among spectators only two values were checked, water's binding among O on Ru and CO's barrier to burning among O on Rh (with 0.44 of a layer, against the measured 0.5), and the mean absolute error was 0.18 eV (20% of the mean size) in rev-vdW-DF2, 0.33 (37%) in r²SCAN+rVV10, 0.18 (21%) in optB88-vdW and 0.27 (30%) in RPBE. These are too few for a pass.", "A lower arrangement may exist. A fragment that is no step's reactant has seldom had such a start.", "Of 161 random states and tops on covered faces, a search twice as long from another seed found one lower by over 0.1 eV for 29 (18%), by 1.12 eV at most, and only a higher one for 25. It found one for 1 of the 2 that had none.", "In 14 random cases with no spin in the narrower cells, VASP's r²SCAN+rVV10 gave the saddles' heights over their two ends within 0.008 eV of this program's on average (1.0% of their mean size), and 0.04 eV at worst."], "outcome": "The top is a saddle that was converged on DFT's forces, with a negative curvature along its mode. DFT relaxations from its two sides gave the structures before and after it. Those could stop at 0.05 eV/Å, so either may be a shelf and no true minimum.", "top_above_the_reactants_eV": {"covered": {"rev-vdW-DF2": 2.28, "r²SCAN+rVV10": 2.09, "optB88-vdW": 2.52, "RPBE": 2.33, "range": "0.43 eV, 19% of their mean size (0.43 eV without RPBE)"}, "clean": {"rev-vdW-DF2": 2.24, "r²SCAN+rVV10": 2.59, "optB88-vdW": 2.13, "RPBE": 2.33}}, "top_above_the_free_molecule_eV": {"covered": {"rev-vdW-DF2": -1.99, "r²SCAN+rVV10": -2.92, "optB88-vdW": -2.43, "RPBE": 3.14, "range": "6.06 eV, 231% of their mean size (0.93 eV without RPBE)", "signs": "differ, but only by RPBE's"}, "clean": {"rev-vdW-DF2": -3.92, "r²SCAN+rVV10": -3.91, "optB88-vdW": -4.46, "RPBE": -0.94}}, "rise_of_the_top_from_the_clean_face_eV": {"rev-vdW-DF2": 1.92, "r²SCAN+rVV10": 0.99, "optB88-vdW": 2.03, "RPBE": 4.09, "range": "3.10 eV, 137% of their mean size (1.04 eV without RPBE)", "signs": "agree"}, "entrance": "PET-MAD pressed the molecule through the layer onto the slab and lifted it off in several ways, and DFT relaxed only the highest point of the lowest one or two, with the height of its centre held and springs that keep its bonds from stretching far, which can raise it. A point whose layer then moved by over 0.8 Å is passed over, so the easiest way in may be lower. It lay 5.5 Å from the slab, and at -0.30 eV against the free molecule in rev-vdW-DF2. So no clear barrier over the gas was seen, but the potential may hide one further in. The layer moved by up to 0.5 Å in that relaxation, so a point further in may lie higher.", "rates": {"about": "By transition-state theory, at kT/h over the highest in free energy of the top and the two sides, with no tunnelling, diffusion or count of equivalent paths. Where two fragments meet, a constant is per site, and is to be multiplied by both coverages. The adsorbate's atoms vibrate harmonically on a rigid slab, with imaginary modes and those under 50 cm⁻¹ raised to that, which understates the entropy of what is loosely bound. They leave out the layer's own vibrations and the entropy of its arrangements. The products apart have no energy here, so no rise to them is counted.", "°C": [200, 300, 400], "forward": {"rev-vdW-DF2_zero_point_change_to_the_top_eV": -0.19, "rev-vdW-DF2_prefactor_over_the_top_at_300_°C_per_s": "9.9e+12", "log10_rate_constant_per_s": {"rev-vdW-DF2": [-9.3, -5.4, -2.6], "r²SCAN+rVV10": [-7.4, -3.8, -1.2], "optB88-vdW": [-12.0, -7.5, -4.4], "RPBE": [-9.9, -5.8, -3.0], "range": [4.6, 3.7, 3.2], "range_without_RPBE": [4.6, 3.7, 3.2]}}, "from_the_gas": {"about": "Of an ideal gas that is trapped at every collision, and then either leaves or takes this step, on 15 sites a nm². It assumes a free way to where the path begins, which may be a ready hole in the layer, so the real chance may be orders of magnitude lower.", "collisions_per_site_and_s_at_10_Pa": [3700.0, 3400.0, 3100.0], "log10_chance_per_collision_if_the_way_in_is_free": {"rev-vdW-DF2": [0.0, 0.0, 0.0], "r²SCAN+rVV10": [0.0, 0.0, 0.0], "optB88-vdW": [0.0, 0.0, 0.0], "RPBE": [-40.1, -34.5, -30.6], "range": [40.1, 34.5, 30.6], "range_without_RPBE": [0.0, 0.0, 0.0]}}}, "in_rev-vdW-DF2": {"apart": {"Cu(hfac)2*": "Cu to 4 Al and 1 Cu; O to 1 Al (×3); C to 1 Al (×2); O to 2 Al; F to 1 Al"}, "along_the_path": {"before": {"eV_against_the_top_on_the_structures_mesh": -0.54, "parting_C18–H19_Å": 1.11, "bonded": "Cu to 4 Al and 1 Cu; O to 1 Al (×4); C to 1 Al (×2)"}, "top": {"eV_against_the_top_on_the_structures_mesh": 0.0, "parting_C18–H19_Å": 1.7, "bonded": "Cu to 4 Al and 1 Cu; O to 1 Al (×4); C to 1 Al (×3); H to 1 Al and 1 Cu"}, "after": {"eV_against_the_top_on_the_structures_mesh": -0.44, "parting_C18–H19_Å": 3.04, "bonded": "Cu to 4 Al and 1 Cu; O to 1 Al (×3); C to 1 Al (×3); O to 2 Al; H to 1 Al and 1 Cu"}}, "at_the_top": {"bonds_to_the_slab_Å": {"Cu1–Al(s)": [2.42, 2.64, 2.75, 2.76], "Cu1–Cu(s)": [2.42], "O2–Al(s)": [1.85], "C6–Al(s)": [2.09], "O7–Al(s)": [1.74], "O16–Al(s)": [1.77], "C17–Al(s)": [2.17], "C18–Al(s)": [2.1], "H19–Cu(s)": [1.62], "H19–Al(s)": [1.88], "O21–Al(s)": [1.86]}, "own_bonds_Å": {"Cu1–O2": 2.11, "O2–C3": 1.36, "C3–C4": 1.34, "C4–C6": 1.49, "C6–O7": 1.43, "C6–C8": 1.53, "C8–F9": 1.35, "C8–F10": 1.38, "C8–F11": 1.35, "C3–C12": 1.52, "C12–F13": 1.35, "C12–F14": 1.36, "C12–F15": 1.36, "O16–C17": 1.44, "C17–C18": 1.48, "C18–C20": 1.39, "C20–O21": 1.33, "C20–C22": 1.53, "C22–F23": 1.36, "C22–F24": 1.36, "C22–F25": 1.34, "C17–C26": 1.52, "C26–F27": 1.37, "C26–F28": 1.35, "C26–F29": 1.36}, "bader_charge_e": -5.52, "bader_charges_e": {"Cu1": 0.06, "O2": -1.33, "C3": 0.55, "C4": -0.01, "C6": 0.02, "O7": -1.36, "C8": 1.68, "F9": -0.64, "F10": -0.68, "F11": -0.63, "C12": 1.73, "F13": -0.63, "F14": -0.63, "F15": -0.62, "O16": -1.3, "C17": 0.03, "C18": -0.58, "C20": 0.64, "O21": -1.32, "C22": 1.75, "F23": -0.62, "F24": -0.62, "F25": -0.63, "C26": 1.7, "F27": -0.65, "F28": -0.62, "F29": -0.64}, "work_function_eV": {"the_layer_alone": 4.27, "with_it": 4.79}, "wavenumbers_cm-1": "262i 29 41 53 68 72 81 82 86 88 94 97 110 118 123 136 137 138 149 158 165 183 194 197 208 216 256 261 268 286 295 303 308 330 349 385 420 465 468 482 483 496 501 508 518 519 554 555 594 609 613 647 666 672 687 692 725 728 738 798 811 840 867 895 962 968 1008 1013 1028 1041 1047 1055 1087 1091 1102 1108 1131 1145 1170 1172 1227 1234 1242 1368 1442 1663 3127", "to_the_nearest_spectators_Å": ["F15–H(l) 2.32", "O21–H(l) 2.34", "C20–H(l) 2.36"], "structure_Å": "Cu1 0.00 0.00 0.91; O2 1.72 -1.03 1.58; C3 2.46 -0.70 2.67; C4 3.44 0.21 2.71; H5 3.97 0.29 3.66; C6 3.77 1.24 1.69; O7 2.62 1.78 1.04; C8 4.35 2.37 2.53; F9 5.38 1.96 3.31; F10 4.83 3.42 1.78; F11 3.43 2.92 3.36; C12 2.02 -1.34 3.98; F13 2.66 -0.80 5.05; F14 2.25 -2.68 4.05; F15 0.69 -1.14 4.17; O16 -1.60 -1.60 1.06; C17 -2.69 -0.72 1.41; C18 -2.26 0.70 1.34; H19 -3.23 1.20 0.03; C20 -2.50 1.84 2.10; O21 -2.69 3.00 1.49; C22 -2.34 2.03 3.60; F23 -3.44 2.59 4.17; F24 -1.31 2.89 3.82; F25 -2.06 0.90 4.26; C26 -3.27 -1.28 2.69; F27 -3.92 -2.46 2.43; F28 -2.36 -1.58 3.64; F29 -4.20 -0.44 3.23; Cu(s) 0.34 -0.13 -1.48; Al(s) -1.43 1.37 -0.48; Al(s) 1.49 1.83 -0.29; Al(s) -1.15 -1.99 -0.61; Al(s) 2.12 -1.39 -0.19; Al(s) 4.68 0.70 -0.11; Al(s) -4.10 -0.93 -0.22; Cu(s) -3.84 1.30 -1.47; Al(s) -3.57 3.47 -0.08; H(l) 0.06 -2.62 2.50; H(l) -2.55 5.28 1.97; H(l) -4.83 1.67 1.74"}}, "notes": ["The two faces' tops are bound in unlike ways, so their difference includes a change of path.", "In RPBE the reactant lies above the free molecule at this structure, so barriers and rates from that state mean little there."], "doubts": ["Some of these results are doubtful; see the notes after them."], "notes_on_the_results": {"doubts": ["Cu(hfac)2*, with the layer, moves an atom of the slab by about 1.04 Å, so it doesn't simply lie on the face as that was cut.", "On PET-MAD 41 of 112 starts of Cu(hfac)2* on the clean face broke up, so it may split as it lands. Its state is only the lowest that stayed whole.", "The clean face's top moves an atom of the slab by 0.8 Å, so it doesn't simply lie on the face as that was cut."]}, "run_times": ["a search for a fragment's layers with the learned potential PET-MAD (250 atoms): 13,438 s on 16 vCPUs (AMD EPYC).", "anneals by molecular dynamics, and relaxations with a learned potential, and not DFT (159 atoms): 118 s on one shared H100.", "relaxations with a learned potential, and not DFT (159 atoms): 2 s on one shared H100.", "rev-vdW-DF2 relaxation of a slab in our DFT code, 5 runs (159 atoms): 131 to 1,010 s each on 16 vCPUs (AMD EPYC, Intel Xeon).", "rev-vdW-DF2 single point on a slab in our DFT code, with a search for lower electronic states, 3 runs (159 to 188 atoms): 48 to 503 s each on 16 vCPUs (AMD EPYC, Intel Xeon).", "a search for a fragment's poses with the learned potential PET-MAD (139 atoms): 3,090 s on 16 vCPUs (AMD EPYC).", "a search for a step's saddles with the learned potential PET-MAD, 2 runs (139 to 188 atoms): 3,130 to 3,936 s each on 16 vCPUs (AMD EPYC, Intel Xeon).", "a search for a fragment's poses among spectators with the learned potential PET-MAD (188 atoms): 3,205 s on 16 vCPUs (Intel Xeon).", "rev-vdW-DF2 search for a saddle and its ends in our DFT code, with the learned potential PET-MAD choosing the steps (188 atoms): 3,001 s on 16 vCPUs (Intel Xeon).", "r²SCAN+rVV10 single point on a slab in our DFT code, with a search for lower electronic states, 2 runs (159 to 188 atoms): 223 to 504 s each on 16 vCPUs (AMD EPYC, Intel Xeon).", "optB88-vdW single point on a slab in our DFT code, with a search for lower electronic states, 2 runs (159 to 188 atoms): 147 to 158 s each on 16 vCPUs (AMD EPYC).", "RPBE single point on a slab in our DFT code, with a search for lower electronic states, 2 runs (159 to 188 atoms): 78 to 135 s each on 16 vCPUs (AMD EPYC).", "rev-vdW-DF2 force constants of an adsorbate by finite differences in our DFT code, 5 runs (188 atoms): 857 to 2,004 s each on 16 vCPUs (AMD EPYC, Intel Xeon)."]}